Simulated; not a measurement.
{"formula": "Sc5Ga3", "space_group": "P6_3/mcm", "property": "electric field gradients and quadrupole couplings", "method": {"name": "r²SCAN", "program": "dft", "known_error": "In our tests on 74 crystals, 83 quadrupole couplings of various elements lay typically 10% from the measured ones, and within 25% four times in five, though small ones can be far off."}, "notes": ["The gradients are for atoms at rest. Vzz is the tensor's principal value of largest size. A coupling is the size of eQVzz/h, for the isotope's tabulated quadrupole moment Q (Stone, IAEA, INDC(NDS)-0833, 2021). A site's number counts its element's sites in the structure's order.", "The remaining notes are on the crystal's structure and ground state.", "A real form can lie above another if it is made at high pressure or temperature. DFT can also misrank two forms, as r²SCAN puts rutile above anatase, and hcp Co above bcc."], "caution": "Some of these results are doubtful; see the notes after them.", "values": {"sites": {"Sc1": {"Vzz_1e21_V_per_m2": -1.49, "asymmetry": 0.0, "isotope": "45Sc", "quadrupole_coupling_size_MHz": 7.94, "highest_NQR_line_MHz": 1.7}, "Sc2": {"Vzz_1e21_V_per_m2": -2.98, "asymmetry": 0.09, "isotope": "45Sc", "quadrupole_coupling_size_MHz": 15.8, "highest_NQR_line_MHz": 3.39}, "Ga": {"Vzz_1e21_V_per_m2": 8.67, "asymmetry": 0.29, "Vzz_axis": "along c", "isotope": "69Ga", "quadrupole_coupling_size_MHz": 35.9, "highest_NQR_line_MHz": 18.2}}}, "structure": {"cell": {"a": 8.079, "c": 5.944}, "sites": [["Sc", "4d", "1/3", "2/3", 0], ["Sc", "6g", 0.2449, 0, 0.25], ["Ga", "6g", 0.6028, 0, 0.25]], "relaxed_in": "r²SCAN", "starting_structure": "a calculated one from the Materials Project"}, "ground_state": {"method": "r²SCAN", "program": "dft", "energy_above_hull_meV_per_atom": 19, "magnetic_order": "none"}, "notes_on_the_results": {"notes": ["By Löwdin's projections, Ga's p orbital along the axis of Vzz holds 0.85 electrons, and the two across it 1.04 each on average. These counts move charge from anions to cations, so they compare only between sites with like neighbours, and to about 0.03 electron. In our tests an imbalance of under 0.2 electron followed the gradient poorly.", "At Sc1 and Sc2, a coarser mesh of k-points may change the gradient by up to a quarter, or by 0.04 × 10²¹ V/m² where it is small.", "The remaining notes are on the crystal's structure and ground state.", "Another structure of this formula, one from the Materials Project in space group C2/m, lies 10 meV per atom below the crystal."]}, "run_times": {"this_property": ["r²SCAN single point with electric field gradients (16 atoms, 704 k-points): 10 s on 16 vCPUs (AMD EPYC).", "r²SCAN single point with electric field gradients (16 atoms, 324 k-points): 27 s on 4 vCPUs (AMD EPYC).", "r²SCAN single point (16 atoms, 324 k-points): 38 s on 4 vCPUs (AMD EPYC).", "Together these used 7.0 vCPU-minutes."]}}